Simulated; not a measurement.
{"formula": "Ti2Nb3Si4", "space_group": "P2_1/c", "property": "optical response and colour of a metal", "method": {"name": "r²SCAN", "program": "dft", "known_error": "In our tests on 21 metals, its reflectance near 633 nm missed the measured one by 4 percentage points in the median, but by 19 to 28 in copper, TiN and AuAl₂, and in an earlier test by 38 in VN."}, "notes": ["The spectrum is that of independent particles, without local fields or spin–orbit coupling. The free electrons' damping isn't calculated, but taken as 0.1 eV. The transitions between bands are smeared by 0.1 eV, and their lifetimes, which would smooth peaks and dips, are left out.", "A reflectance is a flat surface's at normal incidence, and the colour is that of its mirror reflection in daylight. They and ε are means over polarisations. The film is free-standing and has that mean ε, and the sunlight is AM1.5G. The sphere is far smaller than the wavelength, and a value for a range is a mean over photon energy.", "The lowest plasmon is taken as the first energy at which ε₁ rises through zero with an ε₂ under 2, or under 5 if that zero is sharp. The strongest peak of energy loss can lie far higher. Over 8 eV ε₁ often grazes zero, so the plasmon can be many eV wide, and another zero could have counted. Its energy hasn't been tested against measurement."], "structure": {"cell": {"a": 6.748, "b": 6.776, "c": 6.563, "beta": 109.3}, "sites": [["Ti", "4e", 0.3135, 0.172, 0.4393], ["Nb", "2a", 0, 0, 0], ["Nb", "4e", 0.2494, 0.6816, 0.2554], ["Si", "4e", 0.0207, 0.1279, 0.6301], ["Si", "4e", 0.4257, 0.5282, 0.6489]], "relaxed_in": "r²SCAN", "starting_structure": "a calculated one from the Alexandria database"}, "values": {"unscreened_plasma_energy_of_free_electrons_eV": 2.97, "least_unscreened_plasma_energy_over_polarisations_eV": 2.85, "polarisation_of_plasmon_and_onset": "none, as they are those of the mean ε", "lowest_plasmon_eV": 19.41, "interband_onset_eV": null, "reflectance_percent": {"450 nm": 47, "550 nm": 50, "633 nm": 52, "650 nm": 52}, "permittivity_at_633_nm": {"ε1": 1.8, "ε2": 20}, "interband_ε2": {"0.5 eV": 70, "0.75 eV": 52, "1 eV": 38, "1.25 eV": 30, "1.5 eV": 25, "2 eV": 19, "3 eV": 14, "5 eV": 11}, "colour_CIELAB": {"L*": 76, "a*": 0, "b*": 3, "C*": 3}, "sunlight_absorbed_by_an_opaque_piece_percent": 44, "daylight_through_a_10_nm_film_percent": 25, "width_of_hyperbolic_range_eV": 0.0, "absorption_of_a_small_sphere_in_water_um2_per_um3": {"400 to 700 nm": 14, "700 to 1350 nm": 5.2}, "mean_interband_ε2_from_800_to_2500_nm": 40}, "ground_state": {"method": "r²SCAN", "program": "dft", "energy_above_hull_meV_per_atom": 47, "magnetic_order": "none"}, "notes_on_the_results": {"notes": ["The free electrons' plasma energy is 2.97 eV (3.1 along b, 2.9 at 32° from a and 2.9 at 52° from c). The mean ε₁ first rises through zero at 1.56 eV, but with an ε₂ of 24 that is too damped to count as a plasmon. The lowest zero that is sharp, or has little loss, is the plasmon at 19.41 eV.", "The mean ε₂ of the transitions between bands is already over 1 at 0.3 eV, the lowest energy that is looked at, so no onset is given. A clear window, in which it stays under 1 just above the plasmon, is looked for only where the plasmon lies under 5 eV.", "At 633 nm, depending on the polarisation, the reflectance runs from 50 to 53%, a contrast of 3 points.", "The absorption of a small sphere of it in water has no strong, clear peak between 0.5 and 5 eV, but rises to 40 μm² per μm³ by 5 eV. The sphere's plasmon needs ε₁ near −3.5 and a small ε₂.", "From 5.79 eV to 7.03 eV, ε₁ is negative for one polarisation and positive for another, and that is the widest of several such stretches. But to count as hyperbolic it has to be larger in size than ε₂ in both, and no such range is 0.05 eV wide. Within that stretch it comes nearest at 6.27 eV, where ε is −1.3 + 11i perpendicular to the bc plane and 1.2 + 10i along c."]}, "run_times": {"this_property": ["r²SCAN single point with independent-particle optics (18 atoms, 240 k-points, 120-point k-mesh for the optics, 218 bands, k·p interpolation between the k-points): 39 s on 16 vCPUs (AMD EPYC)."]}}